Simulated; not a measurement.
{"formula": "K2Li(NH2)3", "space_group": "P4_2/m", "property": "effective masses", "method": {"name": "r²SCAN without spin–orbit coupling or phonons, as the bare bands' conductivity masses, averaged over each edge's carriers at 300 K", "program": "The DFT code and BoltzTraP2 26.3.1", "known_error": "We have no test on bands as narrow as its holes', whose masses depend strongly on the functional, and whose real carriers often hop as small polarons, while in our tests the electrons' masses of 12 semiconductors were 8% off HSE06's."}, "notes": ["A carrier's mass is the harmonic mean over directions.", "The distance to the next band is the least at one k-point, among the states within 0.1 eV of the edge.", "The remaining notes are on the crystal's structure and ground state.", "The gap in r²SCAN is typically 20 to 30% too narrow, by our tests."], "caution": "Some of these results are doubtful; see the notes after them.", "structure": {"cell": {"a": 6.843, "c": 11.667}, "sites": [["K", "2a", 0, 0, 0], ["K", "2f", 0.5, 0.5, 0.25], ["K", "4i", 0, 0.5, 0.1531], ["Li", "4j", 0.3613, 0.3503, 0], ["N", "4j", 0.2979, 0.6457, 0], ["N", "8k", 0.1968, 0.7157, 0.3511], ["H", "8k", 0.0648, 0.6563, 0.3731], ["H", "8k", 0.1585, 0.8181, 0.2913], ["H", "8k", 0.2635, 0.3231, 0.4319]], "relaxed_in": "r²SCAN", "starting_structure": "a measured one from the Crystallography Open Database"}, "values": {"electron_mass_mₑ": 0.54, "electron_masses_by_direction_mₑ": {"in the ab plane": 0.52, "along c": 0.56}, "electron_density_of_states_mass_mₑ": 0.53, "effective_density_of_conduction_states_at_300_K_per_cm3": 9.6e+18, "conduction_bottom_at": "Γ", "distance_to_the_next_conduction_band_eV": 0.93, "hole_mass_mₑ": 17, "hole_masses_by_direction_mₑ": {"in the ab plane": 20, "along c": 14}, "hole_density_of_states_mass_mₑ": 17, "effective_density_of_valence_states_at_300_K_per_cm3": 1.8e+21, "valence_top_at": "X", "distance_to_the_next_valence_band_eV": 0.0}, "ground_state": {"method": "r²SCAN", "program": "dft", "energy_above_hull_meV_per_atom": 2, "magnetic_order": "none"}, "notes_on_the_results": {"notes": ["HSE06 puts the valence top at M, so the holes' masses may differ from these."]}, "run_times": {"this_property": ["r²SCAN single point with band energies, 5 runs (48 atoms, 16 k-points): from 9 s (bands at 21 k-points) to 61 s (bands at 320 k-points) on 16 vCPUs (AMD EPYC), summing to 2.7 min.", "r²SCAN single point with band energies (48 atoms, 16 k-points, bands at 1 k-point): 10 s on 4 vCPUs (AMD EPYC).", "BoltzTraP2, band interpolation and Boltzmann transport (48 atoms, 11 bands, 263 irreducible k-points): 4 s on 4 vCPUs (AMD EPYC).", "Together these used 44 vCPU-minutes."]}}